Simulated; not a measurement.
{"formula": "MnPd6Cu2", "space_group": "C2/m", "property": "magnetic moments under pressure", "method": {"name": "r²SCAN, from cells of slightly less and more volume with the shape and atoms relaxed, at 0 K", "program": "dft", "known_error": "In our tests of r²SCAN on three strongly magnetic metals, the net moment's fall with pressure was within 12% of the measured one in two of them, but three times too small in YFe₂, and in 29 crystals whose d ln m/d ln V was 1 or more, another meta-GGA found no magnetic order in half, and typically differed by a factor of two in the rest."}, "notes": ["The remaining notes are on the crystal's structure and ground state.", "A non-collinear magnetic order, of which none was calculated, may be lower.", "r²SCAN can give a metal moments that are too large, or that the real one lacks, and can choose the wrong order."], "structure": {"cell": {"a": 8.432, "b": 3.9, "c": 8.071, "beta": 105.78}, "sites": [["Mn", "2a", 0, 0, 0], ["Pd", "4i", 0.0018, 0, 0.325], ["Pd", "4i", 0.3329, 0, 0.4439], ["Pd", "4i", 0.3362, 0, 0.1069], ["Cu", "4i", 0.3277, 0, 0.7742]], "relaxed_in": "r²SCAN", "starting_structure": "a calculated one from the Alexandria database"}, "values": {"log_moment_slope_with_log_volume": 0.37, "hydrostatic_bulk_modulus_GPa": 168}, "ground_state": {"method": "r²SCAN", "program": "dft", "energy_above_hull_meV_per_atom": 24, "magnetic_order": "ferromagnetic"}, "notes_on_the_results": {"notes": ["With 2% less and more volume (steps of 0.02 in ln V), and the shape and atoms relaxed, in the same magnetic order, the pressure changes by +3.55 and −3.19 GPa, which is a bulk modulus of 168 GPa. Each 1% of volume changes a by 0.32%, b by 0.34% and c by 0.32%, and the angles too.", "The integral of the spin density's size, which is 0.63 μB per atom, changes by −0.78% when squeezed and by +0.71% when stretched, so d ln m/d ln V is 0.37. The net moment changes by −0.040 and +0.036 μB per formula unit."]}, "run_times": {"this_property": ["r²SCAN relaxation in a fixed cell, 9 runs (9 atoms, 768 k-points, spin-polarised): from 26 s (1 step) to 74 s (3 steps) on 16 vCPUs, summing to 5.7 min."]}}